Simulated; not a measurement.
{"formula": "SrCu2SiS4", "space_group": "I-42m", "property": "infrared spectrum", "method": {"name": "r²SCAN, from the harmonic vibrations at Γ and the Born charges", "program": "dft", "known_error": "In our tests of r²SCAN on 200 measured infrared and Raman lines of 41 crystals, half of the frequencies were within 1.6% and nine in ten within 7%, soft ones worst, but no intensity was compared with a measurement."}, "notes": ["By symmetry, the optical modes are 2A1 + 2B1, seen in Raman spectra alone; 4B2 + 6E, seen in both Raman and infrared spectra; and A2, seen in neither.", "Only a few kinds of bond are examined in naming a mode's motion, so it may also stretch others.", "The lines are at their harmonic, transverse frequencies. Stability away from Γ wasn't calculated. Intensities are areas, averaged over directions and for a mole of the formula as it's written. A relative one has the largest as 100, and is null where symmetry forbids the line. Brackets give the direction of the field that is absorbed. Only the main shares of the kinetic energy are given.", "The remaining notes are on the crystal's structure and ground state.", "r²SCAN puts Cu's and Ag's filled d levels too high, so such a compound's gap is typically 0.6 to 1.1 eV too narrow, and can close."], "values": {"infrared_active_lines": 10, "strongest_line_cm-1": 521, "its_intensity_km_per_mol": 1012, "total_intensity_km_per_mol": 2525, "highest_polar_longitudinal_frequency_cm-1": 552, "lines": [{"frequency_cm-1": 57, "symmetry": "B1", "relative_intensity": null, "raman_active": true, "kinetic_energy": "Cu 100%"}, {"frequency_cm-1": 69, "symmetry": "E (⊥ c)", "relative_intensity": 0, "raman_active": true, "kinetic_energy": "Sr 40%, Cu 36%, S 24%"}, {"frequency_cm-1": 87, "symmetry": "B2 (∥ c)", "relative_intensity": 2, "raman_active": true, "kinetic_energy": "Sr 57%, Cu 41%"}, {"frequency_cm-1": 99, "symmetry": "E (⊥ c)", "relative_intensity": 0, "raman_active": true, "kinetic_energy": "Cu 93%"}, {"frequency_cm-1": 134, "symmetry": "B2 (∥ c)", "relative_intensity": 14, "raman_active": true, "kinetic_energy": "S 47%, Cu 25%, Sr 17%", "motion": "shifts SiS₄ groups"}, {"frequency_cm-1": 162, "symmetry": "E (⊥ c)", "relative_intensity": 34, "raman_active": true, "kinetic_energy": "S 42%, Cu 25%, Sr 17%", "motion": "stretches Cu–S"}, {"frequency_cm-1": 196, "symmetry": "E (⊥ c)", "relative_intensity": 10, "raman_active": true, "kinetic_energy": "S 75%, Sr 19%", "motion": "turns SiS₄ groups"}, {"frequency_cm-1": 216, "symmetry": "A1", "relative_intensity": null, "raman_active": true, "kinetic_energy": "S 100%", "motion": "bends SiS₄ groups"}, {"frequency_cm-1": 233, "symmetry": "B1", "relative_intensity": null, "raman_active": true, "kinetic_energy": "S 100%", "motion": "bends SiS₄ groups"}, {"frequency_cm-1": 245, "symmetry": "A2", "relative_intensity": null, "raman_active": false, "kinetic_energy": "S 100%", "motion": "turns SiS₄ groups"}, {"frequency_cm-1": 275, "symmetry": "E (⊥ c)", "relative_intensity": 16, "raman_active": true, "kinetic_energy": "S 78%, Si 17%", "motion": "bends SiS₄ groups"}, {"frequency_cm-1": 289, "symmetry": "B2 (∥ c)", "relative_intensity": 15, "raman_active": true, "kinetic_energy": "S 76%, Si 22%", "motion": "bends SiS₄ groups"}, {"frequency_cm-1": 406, "symmetry": "A1", "relative_intensity": null, "raman_active": true, "kinetic_energy": "S 100%", "motion": "stretches Si–S symmetrically"}, {"frequency_cm-1": 518, "symmetry": "B2 (∥ c)", "relative_intensity": 59, "raman_active": true, "kinetic_energy": "Si 60%, S 40%", "motion": "stretches Si–S antisymmetrically"}, {"frequency_cm-1": 521, "symmetry": "E (⊥ c)", "relative_intensity": 100, "raman_active": true, "kinetic_energy": "Si 57%, S 43%", "motion": "stretches Si–S antisymmetrically"}]}, "structure": {"cell": {"a": 6.21, "c": 8.189}, "sites": [["Sr", "2a", 0, 0, 0], ["Cu", "4d", 0, 0.5, 0.25], ["Si", "2b", 0, 0, 0.5], ["S", "8i", 0.1953, 0.1953, 0.3467]], "relaxed_in": "r²SCAN", "starting_structure": "a calculated one from the Alexandria database"}, "ground_state": {"method": "r²SCAN", "program": "dft", "energy_above_hull_meV_per_atom": 31, "magnetic_order": "none"}, "notes_on_the_results": {"notes": ["The Born charges, as means over directions and each element's atoms, are 2.64 for Sr, 0.84 for Cu, 2.95 for Si and −1.82 for S. A line's dipole needn't follow from the mean Born charges, since their principal values run from 0.40 to 1.06 for Cu and from −2.52 to −1.38 for S."]}, "run_times": {"this_property": ["r²SCAN DFPT Γ-point phonons, permittivity and Born charges with their ground state (8 atoms, 5×5×5 k-mesh, further k-points of its own for the field's response): 23 s on 16 vCPUs (AMD EPYC)."]}}